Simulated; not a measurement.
{"formula": "C17H8F3N5", "space_group": "P-1", "property": "electric field gradients and quadrupole couplings", "method": {"name": "r²SCAN+rVV10", "program": "dft", "known_error": "In our tests on 74 crystals, 83 quadrupole couplings of various elements lay typically 10% from the measured ones, and within 25% four times in five, though small ones can be far off."}, "notes": ["The gradients are for atoms at rest. Vzz is the tensor's principal value of largest size. A coupling is the size of eQVzz/h, for the isotope's tabulated quadrupole moment Q (Stone, IAEA, INDC(NDS)-0833, 2021). A site's number counts its element's sites in the structure's order.", "Our tests had no ²H, and no ¹⁴N in a molecule. Where water or a CH₃, NH₃ or NH₄ group turns, a measured coupling is an average, and can be far smaller."], "caution": "Some of these results are doubtful; see the notes after them.", "values": {"sites": {"C1": {"Vzz_1e21_V_per_m2": -3.78, "asymmetry": 0.04}, "C2": {"Vzz_1e21_V_per_m2": 1.07, "asymmetry": 0.73}, "C3": {"Vzz_1e21_V_per_m2": 3.21, "asymmetry": 0.57}, "C4": {"Vzz_1e21_V_per_m2": 3.27, "asymmetry": 0.45}, "C5": {"Vzz_1e21_V_per_m2": 2.81, "asymmetry": 0.27}, "C6": {"Vzz_1e21_V_per_m2": 3.53, "asymmetry": 0.37}, "C7": {"Vzz_1e21_V_per_m2": -2.99, "asymmetry": 0.28}, "C8": {"Vzz_1e21_V_per_m2": 3.11, "asymmetry": 0.07}, "C9": {"Vzz_1e21_V_per_m2": 3.19, "asymmetry": 0.2}, "C10": {"Vzz_1e21_V_per_m2": 1.19, "asymmetry": 0.69}, "C11": {"Vzz_1e21_V_per_m2": -3.04, "asymmetry": 0.74}, "C12": {"Vzz_1e21_V_per_m2": -3.41, "asymmetry": 0.04}, "C13": {"Vzz_1e21_V_per_m2": -1.8, "asymmetry": 0.9}, "C14": {"Vzz_1e21_V_per_m2": -3.15, "asymmetry": 0.04}, "C15": {"Vzz_1e21_V_per_m2": 3.2, "asymmetry": 0.08}, "C16": {"Vzz_1e21_V_per_m2": 3.13, "asymmetry": 0.06}, "C17": {"Vzz_1e21_V_per_m2": 2.82, "asymmetry": 0.27}, "H1": {"Vzz_1e21_V_per_m2": 2.83, "asymmetry": 0.06, "isotope": "2H", "quadrupole_coupling_size_MHz": 0.196, "highest_NQR_line_MHz": 0.15}, "H2": {"Vzz_1e21_V_per_m2": 2.66, "asymmetry": 0.07, "isotope": "2H", "quadrupole_coupling_size_MHz": 0.184, "highest_NQR_line_MHz": 0.141}, "H3": {"Vzz_1e21_V_per_m2": 2.84, "asymmetry": 0.06, "isotope": "2H", "quadrupole_coupling_size_MHz": 0.197, "highest_NQR_line_MHz": 0.15}, "H4": {"Vzz_1e21_V_per_m2": 2.81, "asymmetry": 0.06, "isotope": "2H", "quadrupole_coupling_size_MHz": 0.194, "highest_NQR_line_MHz": 0.148}, "H5": {"Vzz_1e21_V_per_m2": 2.89, "asymmetry": 0.06, "isotope": "2H", "quadrupole_coupling_size_MHz": 0.199, "highest_NQR_line_MHz": 0.153}, "H6": {"Vzz_1e21_V_per_m2": 2.83, "asymmetry": 0.1, "isotope": "2H", "quadrupole_coupling_size_MHz": 0.196, "highest_NQR_line_MHz": 0.152}, "H7": {"Vzz_1e21_V_per_m2": 2.8, "asymmetry": 0.07, "isotope": "2H", "quadrupole_coupling_size_MHz": 0.194, "highest_NQR_line_MHz": 0.149}, "H8": {"Vzz_1e21_V_per_m2": 2.87, "asymmetry": 0.06, "isotope": "2H", "quadrupole_coupling_size_MHz": 0.198, "highest_NQR_line_MHz": 0.151}, "N1": {"Vzz_1e21_V_per_m2": -9.53, "asymmetry": 0.29, "Vzz_axis": "at 57° to its shortest bond (to C)", "isotope": "14N", "quadrupole_coupling_size_MHz": 4.71, "highest_NQR_line_MHz": 3.87}, "N2": {"Vzz_1e21_V_per_m2": -10.9, "asymmetry": 0.3, "Vzz_axis": "at 43° to its shortest bond (to C)", "isotope": "14N", "quadrupole_coupling_size_MHz": 5.39, "highest_NQR_line_MHz": 4.44}, "N3": {"Vzz_1e21_V_per_m2": -5.95, "asymmetry": 0.66, "Vzz_axis": "at 89° to its shortest bond (to N)", "isotope": "14N", "quadrupole_coupling_size_MHz": 2.94, "highest_NQR_line_MHz": 2.69}, "N4": {"Vzz_1e21_V_per_m2": -7.46, "asymmetry": 0.43, "Vzz_axis": "towards a neighbouring C", "isotope": "14N", "quadrupole_coupling_size_MHz": 3.69, "highest_NQR_line_MHz": 3.16}, "N5": {"Vzz_1e21_V_per_m2": -8.04, "asymmetry": 0.29, "Vzz_axis": "towards a neighbouring C", "isotope": "14N", "quadrupole_coupling_size_MHz": 3.98, "highest_NQR_line_MHz": 3.27}, "F1": {"Vzz_1e21_V_per_m2": 27.4, "asymmetry": 0.04}, "F2": {"Vzz_1e21_V_per_m2": 27.5, "asymmetry": 0.05}, "F3": {"Vzz_1e21_V_per_m2": 27.4, "asymmetry": 0.04}}}, "structure": {"cell": {"a": 6.65, "b": 8.435, "c": 13.076, "alpha": 95.49, "beta": 101.31, "gamma": 98.55}, "sites": [["C", "2i", -0.006, 0.0268, 0.2075], ["C", "2i", 0.0774, 0.1277, 0.7501], ["C", "2i", 0.1393, 0.2448, 0.609], ["C", "2i", 0.1421, 0.2396, 0.5004], ["C", "2i", 0.15, 0.5776, 0.919], ["C", "2i", 0.2033, 0.3772, 0.4609], ["C", "2i", 0.2105, 0.3978, 0.6758], ["C", "2i", 0.2209, 0.7082, 0.9975], ["C", "2i", 0.2624, 0.5311, 0.5258], ["C", "2i", 0.2651, 0.538, 0.6341], ["C", "2i", 0.2858, 0.531, 0.8584], ["C", "2i", 0.3085, 0.6667, 0.3718], ["C", "2i", 0.3145, 0.6726, 0.4803], ["C", "2i", 0.372, 0.8239, 0.5436], ["C", "2i", 0.4242, 0.7903, 0.0137], ["C", "2i", 0.4426, 0.2573, 0.0488], ["C", "2i", 0.4892, 0.6118, 0.8729], ["H", "2i", -0.0081, 0.5121, 0.9035], ["H", "2i", 0.0923, 0.1234, 0.4519], ["H", "2i", 0.1173, 0.7456, 0.0459], ["H", "2i", 0.2065, 0.3727, 0.378], ["H", "2i", 0.2837, 0.1942, 0.0351], ["H", "2i", 0.311, 0.653, 0.6838], ["H", "2i", 0.4081, 0.4307, 0.1745], ["H", "2i", 0.4791, 0.8915, 0.0756], ["N", "2i", 0.0703, 0.1124, 0.6468], ["N", "2i", 0.1461, 0.2574, 0.8188], ["N", "2i", 0.2135, 0.3913, 0.7809], ["N", "2i", 0.2984, 0.6568, 0.2816], ["N", "2i", 0.4182, 0.9445, 0.5997], ["F", "2i", 0.0156, 0.9963, 0.8961], ["F", "2i", 0.1262, 0.863, 0.7741], ["F", "2i", 0.1903, 0.0925, 0.255]], "relaxed_in": "r²SCAN+rVV10", "starting_structure": "a measured one from the Crystallography Open Database"}, "ground_state": {"method": "r²SCAN+rVV10", "program": "dft", "energy_above_hull_meV_per_atom": 384, "magnetic_order": "none"}, "notes_on_the_results": {"notes": ["By Löwdin's projections, N1's p orbital along the axis of Vzz holds 1.60 electrons, and the two across it 1.13 each on average; N2's p orbital along the axis of Vzz holds 1.57 electrons, and the two across it 1.08 each on average; N5's p orbital along the axis of Vzz holds 1.50 electrons, and the two across it 1.10 each on average. These counts move charge from anions to cations, so they compare only between sites with like neighbours, and to about 0.03 electron. In our tests such counts followed large changes of a gradient, but not always those of about 10%.", "Where the asymmetry is near 1, Vzz's sign and axis say little.", "The remaining notes are on the crystal's structure and ground state.", "In our tests on crystals of molecules, so narrow a gap in r²SCAN+rVV10 was typically 25 to 40% narrower than HSE06's, which may itself be too narrow."]}, "run_times": {"this_property": ["r²SCAN+rVV10 single point with electric field gradients (66 atoms, 72 k-points): 21 s on 16 vCPUs (AMD EPYC).", "r²SCAN+rVV10 single point (66 atoms, 72 k-points): 91 s on 16 vCPUs (Intel Xeon).", "Together these used 30 vCPU-minutes."]}}